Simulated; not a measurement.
{"fragment": "O", "formula": "O", "face": "IrSi(011)", "about": "Part of a network of reactions for the thermal atomic layer deposition of IrSi on itself. The slab was cut from the crystal at rev-vdW-DF2's lattice (a = 5.556, b = 3.295, c = 6.265 Å), and is 7.4 Å thick, with its lowest 50% of atoms held and Si outermost. In rev-vdW-DF2 it had the lowest surface energy, by only 1 to 3%, of 38 endings of 9 low-index faces that aren't polar, each in its smallest cell, at chemical potentials midway between those of the film's equilibria with its two neighbouring solids. In rev-vdW-DF2's tests of this slab with Cl, CO and an adatom, a finer k-mesh than the energies' moved an energy of adsorption by up to 0.03 eV (1.6%), and more held layers by 0.07 eV (4.1%), where the percentages are of those energies' mean size.", "method": "Plane-wave PAW DFT. rev-vdW-DF2 made the structures and vibrations, from starts that learned potentials proposed, and r²SCAN+rVV10, optB88-vdW and RPBE are single points on those structures. optB88-vdW is close kin to rev-vdW-DF2, so their agreement shows little, and RPBE has no dispersion, so it binds large fragments too weakly. A star marks what is adsorbed. Each fragment is alone in its cell on a clean face, where a film that grows is crowded and rough. Energies are electronic, with no zero-point energy unless they say so. The slab is Ir48Si48, with its lowest 48 atoms held, in a cell of 1.57 nm² by 22.5 Å, with a dipole correction. Its k-mesh is 2×2 shifted for structures and 2×2 shifted for energies, which are extrapolated from a Gaussian smearing of 0.2 eV. Each energy had a search for lower electronic states. rev-vdW-DF2's also tested for a magnet, and the other methods have spin only where it found one. Free molecules and solids were relaxed in rev-vdW-DF2 too, in cells and meshes of their own, and each method has one cutoff for them and the slab. Atoms count as bonded within 1.22 times the sum of their covalent radii plus 0.1 Å, and hollows of different stacking aren't told apart. Wavenumbers are with the slab held still, so by the reduced mass the stretch of a bond to one of its atoms is too low, by up to about half where that atom is much the lighter.", "search": "The learned potential PET-MAD relaxed 32 starts, which were made by docking it at random sites. Another learned potential relaxed 48 more starts. DFT relaxed 3 of the proposed structures.", "known_errors": ["Against 9 binding energies of H, O and small molecules on Ru, Rh and Ir, derived from measurements, the mean absolute error was 0.33 eV (29% of the mean size) in rev-vdW-DF2, 0.49 (43%) in r²SCAN+rVV10, 0.33 (29%) in optB88-vdW and 0.29 (25%) in RPBE. In rev-vdW-DF2, all of them were too strong. RPBE's error is mostly that of NH₃ and two alkanes, which it binds too weakly or not at all. In rev-vdW-DF2, 7 differences between them of over 0.2 eV (0.61 on average) were 25% off, and 100% had the right sign. So rev-vdW-DF2 missed our pass mark (0.2 eV and 25%, with differences under 50% off and 85% right in sign). Trends between faces are barely tested. No measured case had a halogen, a precursor or a large ligand, or was on Mo or a compound.", "A random 75 early fragments were searched again, about three times as hard and from another seed. In rev-vdW-DF2 that found a state over 0.1 eV lower (3% of a mean formation energy) in 6 of them, by at most 0.8 eV. The larger ones among them had had about 50 to 65 starts on PET-MAD, where later ones have 112."], "formation_energy_eV": {"reaction": "H2O(g) → O* + H2(g)", "rev-vdW-DF2": 0.17, "r²SCAN+rVV10": 0.15, "optB88-vdW": 0.07, "RPBE": 0.47, "range": "0.40 eV, 186% of their mean size (0.10 eV without RPBE)", "signs": "agree"}, "in_rev-vdW-DF2": {"bonded": "O to 1 Ir and 1 Si", "bonds_to_the_slab_Å": {"O1–Si(s)": [1.61], "O1–Ir(s)": [2.27]}, "bader_charge_e": -1.27, "work_function_eV": {"clean": 4.95, "with_it": 5.19}, "d_band_centre_of_the_bonded_atoms_when_clean_eV": -2.08, "largest_move_of_a_slab_atom_Å": 0.21, "wavenumbers_cm-1": "184 249 739", "poses_and_their_eV_above_it_on_the_structures_mesh": [["O to 1 Ir and 1 Si", 0.0], ["O to 1 Si", 0.12]], "structure_Å": "O1 0.00 0.00 1.18; Ir(s) 0.42 0.99 -0.82; Si(s) 0.16 -1.28 0.20"}, "run_times": ["a search for a fragment's poses with the learned potential PET-MAD (97 atoms): 46 s on 16 vCPUs (AMD EPYC).", "relaxations with a learned potential, and not DFT (97 atoms): 4 s on one shared H100.", "rev-vdW-DF2 relaxation of a slab, 4 runs (96 to 97 atoms): 55 to 110 s each on 16 vCPUs (AMD EPYC).", "rev-vdW-DF2 single point on a slab, with a search for lower electronic states, 3 runs (96 to 97 atoms): 24 to 247 s each on 16 vCPUs (AMD EPYC).", "r²SCAN+rVV10 single point on a slab, with a search for lower electronic states, 2 runs (96 to 97 atoms): 126 to 359 s each on 16 vCPUs (AMD EPYC, Intel Xeon).", "optB88-vdW single point on a slab, with a search for lower electronic states, 2 runs (96 to 97 atoms): 24 to 41 s each on 16 vCPUs (AMD EPYC).", "RPBE single point on a slab, with a search for lower electronic states, 2 runs (96 to 97 atoms): 22 s each on 16 vCPUs (AMD EPYC).", "rev-vdW-DF2 force constants of an adsorbate by finite differences in the DFT code (97 atoms): 331 s on 16 vCPUs (Intel Xeon)."]}